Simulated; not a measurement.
{"formula": "La3CSb", "space_group": "P6_3/mmc", "property": "plasma frequency and Fermi velocity", "method": {"name": "r²SCAN+rVV10", "program": "The DFT code and BoltzTraP2 26.3.1", "known_error": "In our tests on 28 metals, its plasma frequencies missed the measured ones by 13% in the median and were mostly too high, most of all in the magnets Fe and FeSn, at 1.7 and 2.6 times the measured."}, "notes": ["BoltzTraP2 interpolated the bands from 168 irreducible k-points. The sums over the Fermi surface are at 300 K, without spin–orbit coupling. The plasma frequency is Drude's, unscreened. All electrons are taken to have one mean free path λ, which isn't calculated. Correlations that make electrons heavier are left out.", "These are the figures of the magnetic order that is given, and can change much with that order."], "caution": "The crystal's structure or ground state is in some doubt; see the notes after the results.", "structure": {"cell": {"a": 7.074, "c": 6.229}, "sites": [["La", "6h", 0.8349, 0.6698, 0.25], ["C", "2a", 0, 0, 0], ["Sb", "2c", "1/3", "2/3", 0.25]], "relaxed_in": "r²SCAN+rVV10", "starting_structure": "a calculated one from the Alexandria database"}, "values": {"plasma_frequency_eV": 2.56, "rms_fermi_velocity_1e5_m_per_s": 3.03, "resistivity_times_mean_free_path_1e-16_ohm_m2": 25.1, "lowest_plasma_frequency_eV": 2.47, "highest_plasma_frequency_eV": 2.72, "resistivity_times_mean_free_path_along_best_axis_1e-16_ohm_m2": 19.5, "resistivity_times_mean_free_path_along_worst_axis_1e-16_ohm_m2": 29.4, "spin_polarisation_of_current_percent": -3}, "ground_state": {"method": "r²SCAN+rVV10", "program": "dft", "energy_above_hull_meV_per_atom": 0, "magnetic_order": "ferromagnetic", "kind_of_order_is_decided_in_this_method": false}, "notes_on_the_results": {"notes": ["The plasma frequency is 2.47 eV in the ab plane and 2.72 along c, with a root mean square of 2.56.", "The resistivity times λ is 29.4 × 10⁻¹⁶ Ω m² in the ab plane and 19.5 along c, with a harmonic mean of 25.1.", "The mean plasma frequency is 1.78 eV for the majority spin and 1.84 eV for the minority spin, which add in squares. In these sums the two spins have 0.41 and 0.32 states per eV and atom, with root-mean-square velocities of 2.82 and 3.29 × 10⁵ m/s. With one relaxation time, the current's spin polarisation is 3%, in favour of the minority spin.", "The remaining notes are on the crystal's structure and ground state.", "The magnetic order is undecided, since a rougher run with opposed spins, which are slight within the atomic spheres, ended near or below parallel spins and wasn't followed up. DFT often gives a metal weak moments that the real one lacks, so this one's may not be real."]}, "run_times": {"this_property": ["r²SCAN+rVV10 single point with band energies, 5 runs (10 atoms, 392 k-points, spin-polarised): from 25 s (bands at 84 k-points) to 50 s (bands at 320 k-points) on 16 vCPUs (AMD EPYC), summing to 3.0 min.", "BoltzTraP2, band interpolation and Boltzmann transport, 3 runs (10 atoms, 11 bands): from 4 s (84 irreducible k-points) to 6 s (168 irreducible k-points) on 4 vCPUs (AMD EPYC), summing to 15 s.", "Together these used 48 vCPU-minutes."]}}